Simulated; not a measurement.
{"fragment": "Ru(acac)2(CO)2", "formula": "RuC12H14O6", "covered_by": "C2H5*, 7 in the cell, or 4.3 a nm²", "abbreviations": {"acac": "acetylacetonate, C5H7O2"}, "face": "RuAl(100)", "about": "Part of a network of reactions for the thermal atomic layer deposition of RuAl on itself. The slab was cut from the crystal at rev-vdW-DF2's lattice (a = 2.993 Å), and is 8.8 Å thick, with its lowest 57% of atoms held and Al outermost. In rev-vdW-DF2 it had the lowest surface energy of 8 endings of 5 low-index faces that aren't polar, each in its smallest cell, at chemical potentials midway between those of the film's equilibria with its two neighbouring solids. In rev-vdW-DF2's tests of this slab with Cl, CO and an adatom, a finer k-mesh than the energies' moved an energy of adsorption by up to 0.02 eV (0.9%), a wider cell (where the site was the same) by 0.02 eV (0.9%), and more held layers by 0.02 eV (1.2%), where the percentages are of those energies' mean size.", "method": "Plane-wave PAW DFT in our DFT code. rev-vdW-DF2 made the structures and vibrations, from starts that learned potentials proposed, and r²SCAN+rVV10, optB88-vdW and RPBE are single points on those structures. optB88-vdW is close kin to rev-vdW-DF2, so their agreement shows little. RPBE has no dispersion, so it binds large fragments too weakly, to the slab and to each other. A star marks what is adsorbed. Energies are electronic, with no zero-point energy unless they say so. PET-MAD ran with D3 dispersion. The slab is Al72Ru54, with its lowest 72 atoms held, in a cell of 1.61 nm² by 32.5 Å, with a dipole correction. Its k-mesh is 2×2 shifted for structures and 3×3 for energies, which are extrapolated from a Gaussian smearing of 0.2 eV. Each energy had a search for lower electronic states. rev-vdW-DF2's also tested for a magnet, and the other methods have spin only where it found one. In a bond or a structure the slab's atoms are marked (s) and the layer's (l), and z is from the slab's highest atom under the layer alone. Atoms count as bonded within 1.22 times the sum of their covalent radii plus 0.1 Å, and hollows of different stacking aren't told apart. Wavenumbers are with the slab held still, so by the reduced mass the stretch of a bond to one of its atoms is too low, by up to about half where that atom is much the lighter. The layer is held still too, so the stretch of a heavy atom's bond to one of its light atoms can be several times too low. The layer's copies are spectators, and whatever the equation names is added to them. Every structure has that same count, which stay whole on the slab but are arranged anew, and its energy is taken against the layer alone, as its own search arranged it, which needn't be the lowest way. What is added can squeeze the spectators into the rest of a small cell, which can cost more than on a wide face at this coverage. Only a metal atom that is added, bare or in a complex, may bond to spectators, and not if one of its ligands is their like. Any other bond to one counts as another species, and so as another step. Whether such a layer would form, or last at a process's temperature, isn't tested here.", "the_layer_alone_in_rev-vdW-DF2": {"copies_by_their_bonds": {"C to 1 Al": 7}}, "known_errors": ["Against 9 binding energies of H, O and small molecules on Ru, Rh and Ir, derived from measurements, the mean absolute error was 0.33 eV (29% of the mean size) in rev-vdW-DF2, 0.49 (43%) in r²SCAN+rVV10, 0.33 (29%) in optB88-vdW and 0.29 (25%) in RPBE. In rev-vdW-DF2, all of them were too strong. RPBE's error is mostly that of NH₃ and two alkanes, which it binds too weakly or not at all. In rev-vdW-DF2, 7 differences between them of over 0.2 eV (0.61 on average) were 25% off, and 100% had the right sign. So rev-vdW-DF2 missed our pass mark (0.2 eV and 25%, with differences under 50% off and 85% right in sign). Trends between faces are barely tested. No measured case had a halogen, a precursor or a large ligand, or was on Mo or a compound.", "In all 26 whole reactions that were checked against tabulated enthalpies (of metal halides, carbonyls and RuO₄), all four methods put the way from the gaseous precursor to the film too far uphill, by a mean 1.6 to 1.9 eV a molecule (47% to 57% of the mean size). Their spread doesn't show this error, and how it's shared among the steps is unknown.", "That check is of clean faces. Among spectators only two values were checked, water's binding among O on Ru and CO's barrier to burning among O on Rh (with 0.44 of a layer, against the measured 0.5), and the mean absolute error was 0.18 eV (20% of the mean size) in rev-vdW-DF2, 0.33 (37%) in r²SCAN+rVV10, 0.18 (21%) in optB88-vdW and 0.27 (30%) in RPBE. These are too few for a pass.", "A lower arrangement may exist. A fragment that is no step's reactant has seldom had such a start.", "Of 161 random states and tops on covered faces, a search twice as long from another seed found one lower by over 0.1 eV for 29 (18%), by 1.12 eV at most, and only a higher one for 25. It found one for 1 of the 2 that had none.", "In 14 random cases with no spin in the narrower cells, VASP's r²SCAN+rVV10 gave the saddles' heights over their two ends within 0.008 eV of this program's on average (1.0% of their mean size), and 0.04 eV at worst."], "search": "The learned potential PET-MAD relaxed 56 starts, and then 32 changes to the lowest. The starts brought the free molecule down onto the layer or into a hole in it, or took its poses from the clean face, so a lower form may lie behind a barrier. One more had DFT's state on the clean face, held while the spectators settled. Another learned potential relaxed the lowest again. DFT relaxed 7 of the proposed structures. The given state is from one that was taken from the path of a step.", "reaction": "Ru(acac)2(CO)2(g) → Ru(acac)2(CO)2*", "its_energy_eV": {"covered": {"rev-vdW-DF2": -1.62, "r²SCAN+rVV10": -1.76, "optB88-vdW": -1.97, "RPBE": 2.83, "range": "4.80 eV, 235% of their mean size (0.35 eV without RPBE)", "signs": "differ, but only by RPBE's"}, "clean": {"rev-vdW-DF2": -4.51, "r²SCAN+rVV10": -4.46, "optB88-vdW": -4.86, "RPBE": -2.2}}, "rise_from_the_clean_face_eV": {"rev-vdW-DF2": 2.89, "r²SCAN+rVV10": 2.7, "optB88-vdW": 2.89, "RPBE": 5.03, "range": "2.33 eV, 69% of their mean size (0.19 eV without RPBE)", "signs": "agree"}, "in_rev-vdW-DF2": {"bonded": "O to 1 Al (×4); C to 1 Al", "bonded_on_the_clean_face": "O to 1 Al (×4); C to 1 Al", "bonds_to_the_slab_Å": {"O7–Al(s)": [1.86], "O15–Al(s)": [1.85], "O21–Al(s)": [1.86], "C22–Al(s)": [2.42], "O29–Al(s)": [1.9]}, "own_bonds_Å": {"C2–C6": 1.5, "C6–O7": 1.32, "Ru1–C8": 2.28, "C6–C8": 1.41, "Ru1–C10": 2.44, "C8–C10": 1.44, "C10–C11": 1.5, "C10–O15": 1.33, "C16–C20": 1.49, "C20–O21": 1.3, "C20–C22": 1.41, "Ru1–C24": 2.14, "C22–C24": 1.46, "C24–C25": 1.5, "Ru1–O29": 2.16, "C24–O29": 1.41, "Ru1–C30": 1.84, "C30–O31": 1.17, "Ru1–C32": 1.85, "C32–O33": 1.16}, "bader_charge_e": -2.66, "bader_charges_e": {"Ru1": 0.76, "C2": 0.03, "C6": 0.66, "O7": -1.32, "C8": -0.21, "C10": 0.61, "C11": 0.04, "O15": -1.31, "C16": 0.01, "C20": 0.73, "O21": -1.31, "C22": -0.36, "C24": 0.39, "C25": 0.03, "O29": -1.25, "C30": 0.85, "O31": -1.12, "C32": 0.89, "O33": -1.12}, "work_function_eV": {"the_layer_alone": 4.21, "with_it": 4.41}, "to_the_nearest_spectators_Å": ["H13–H(l) 2.06", "H26–H(l) 2.12", "O7–H(l) 2.31"], "structure_Å": "Ru1 0.00 0.00 3.51; C2 -2.11 -2.72 3.96; H3 -2.68 -3.63 3.72; H4 -1.29 -2.98 4.64; H5 -2.80 -2.04 4.48; C6 -1.61 -2.12 2.68; O7 -2.52 -1.90 1.76; C8 -0.27 -1.91 2.29; H9 -0.26 -1.61 1.24; C10 1.09 -2.05 2.73; C11 1.64 -2.59 4.02; H12 2.42 -1.92 4.41; H13 2.13 -3.56 3.82; H14 0.87 -2.73 4.79; O15 1.98 -1.93 1.75; C16 -3.81 1.27 3.92; H17 -3.60 2.31 4.23; H18 -4.84 1.02 4.17; H19 -3.11 0.63 4.48; C20 -3.55 1.08 2.46; O21 -4.52 0.63 1.73; C22 -2.29 1.27 1.87; H23 -2.19 0.52 1.06; C24 -0.99 1.58 2.46; C25 -0.80 2.95 3.03; H26 0.19 3.11 3.45; H27 -0.98 3.71 2.24; H28 -1.54 3.14 3.82; O29 0.05 1.09 1.64; C30 -0.67 -0.42 5.17; O31 -1.10 -0.61 6.24; C32 1.21 1.03 4.46; O33 1.97 1.59 5.15; Al(s) -2.45 -1.77 -0.10; Al(s) 1.89 -1.74 -0.08; Al(s) -4.57 0.44 -0.13; Al(s) -2.41 2.51 -0.20; Al(s) -0.16 0.52 -0.16; H(l) 1.86 -4.42 1.97; H(l) 2.28 3.46 3.34; H(l) -4.55 -1.96 2.85"}, "notes": ["Ru(acac)2(CO)2* is bound differently on the clean face (O to 1 Al (×4); C to 1 Al), so the two faces' values are of unlike states."], "run_times": ["a search for a fragment's layers with the learned potential PET-MAD (252 atoms): 12,454 s on 16 vCPUs (Intel Xeon).", "anneals by molecular dynamics, and relaxations with a learned potential, and not DFT (175 atoms): 81 s on one shared H100.", "relaxations with a learned potential, and not DFT, 2 runs (175 to 208 atoms): 2 to 3 s each on one shared H100.", "rev-vdW-DF2 relaxation of a slab in our DFT code, 11 runs (175 to 208 atoms): 168 to 3,067 s each on 16 vCPUs (AMD EPYC, Intel Xeon).", "rev-vdW-DF2 single point on a slab in our DFT code, with a search for lower electronic states, 3 runs (175 atoms): 61 to 842 s each on 16 vCPUs (AMD EPYC, Intel Xeon).", "a search for a fragment's poses with the learned potential PET-MAD (159 atoms): 1,944 s on 16 vCPUs (AMD EPYC).", "a search for a fragment's poses among spectators with the learned potential PET-MAD (208 atoms): 2,173 s on 16 vCPUs (Intel Xeon).", "a search for spectators' places around a held fragment with the learned potential PET-MAD (208 atoms): 773 s on 16 vCPUs (Intel Xeon).", "r²SCAN+rVV10 single point on a slab in our DFT code, with a search for lower electronic states (175 atoms): 386 s on 16 vCPUs (AMD EPYC).", "optB88-vdW single point on a slab in our DFT code, with a search for lower electronic states (175 atoms): 154 s on 16 vCPUs (AMD EPYC).", "RPBE single point on a slab in our DFT code, with a search for lower electronic states (175 atoms): 101 s on 16 vCPUs (AMD EPYC).", "rev-vdW-DF2 single point on a slab in our DFT code, with a search for lower electronic states, 2 runs (208 atoms): 231 to 260 s each on 32 vCPUs (AMD EPYC).", "rev-vdW-DF2 force constants of an adsorbate by finite differences in our DFT code, 6 runs (208 atoms): 1,097 to 4,139 s each on 16 vCPUs (AMD EPYC, Intel Xeon).", "r²SCAN+rVV10 single point on a slab in our DFT code, with a search for lower electronic states (208 atoms): 181 s on 32 vCPUs (AMD EPYC).", "optB88-vdW single point on a slab in our DFT code, with a search for lower electronic states (208 atoms): 77 s on 32 vCPUs (AMD EPYC).", "RPBE single point on a slab in our DFT code, with a search for lower electronic states (208 atoms): 54 s on 32 vCPUs (AMD EPYC)."]}